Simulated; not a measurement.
{"formula": "CuIn", "space_group": "P6/mmm", "property": "surface energy and work function", "of": {"face": "(1 0 -1 0)", "terminations": ["In, with 2 Cu at 0.77 Å beneath it as cut", "CuIn, with In at 1.54 Å beneath it as cut"]}, "method": {"name": "r²SCAN on a slab", "program": "dft", "known_error": "In our r²SCAN tests, work functions were 0.2 eV too low on average and up to 0.7 (37 faces of 16 crystals), and five elements' mean surface energies within 21% of measurement; compounds' are untested."}, "notes": ["The surface stress is rough: in our test on one face of a metal, it went from 0.8 to 1.9 N/m with the mesh and the thickness.", "The cut breaks 16.7 Cu–In (2.66 to 2.72 Å), 8.4 Cu–Cu (2.66 Å) and 4.2 In–In (3.07 Å) bonds per nm², for the two new faces together.", "The slab's two sides differ, so its energy and stress are their means, and any pair of numbers is in the order of the terminations.", "The slab is bare and stoichiometric. A learned potential (PET-OMat) chose its cut and starting positions, from which r²SCAN relaxed it, with its middle held. A reconstruction may have been missed, and no other thickness was tried."], "caution": "The crystal's structure or ground state is in some doubt; see the notes after the results.", "values": {"mean_surface_energy_J_per_m2": 0.94, "work_function_eV": [4.07, 4.42], "mean_tensile_surface_stress_averaged_over_directions_N_per_m": 1.0, "outer_atoms_move_out_from_slab_middle_A": [{"In": -0.12}, {"In": 0.13, "Cu": -0.15}]}, "structure": {"cell": {"a": 5.317, "c": 4.5}, "sites": [["Cu", "3f", 0.5, 0, 0], ["In", "1a", 0, 0, 0], ["In", "2d", "1/3", "2/3", 0.5]], "relaxed_in": "r²SCAN", "starting_structure": "a calculated one from the Alexandria database", "slab": {"atoms": 18, "thickness_A": 13.8, "surface_cell": {"a": 4.5, "b": 5.32, "gamma": 90.0}}}, "ground_state": {"method": "r²SCAN", "program": "dft", "energy_above_hull_meV_per_atom": 0, "magnetic_order": "none"}, "notes_on_the_results": {"notes": ["Another cut of this face gives 0.92 J/m².", "The remaining notes are on the crystal's structure and ground state.", "Learned potentials relaxed some other structures of this formula and put them higher, and DFT didn't calculate them, so one may still be lower."]}, "run_times": {"this_property": ["The learned potential PET-OMat, first guess at the structure, which DFT may not use (6 atoms): 9 s on 4 vCPUs (AMD EPYC).", "The learned potential PET-OMat, screening and relaxations of candidate slabs, 3 runs (at most 112 atoms): from 48 s (1 face) to 3.0 min (12 faces) on 16 vCPUs (AMD EPYC), summing to 4.7 min.", "r²SCAN relaxation in a fixed cell, 6 runs (cell with vacuum): from 11 s (18 atoms, 49 k-points, 5 steps) to 84 s (30 atoms, 49 k-points, 5 steps) on 16 vCPUs (Intel Xeon), summing to 5.0 min.", "r²SCAN single point, 4 runs: from 17 s (6 atoms, 1,815 k-points) to 71 s (6 atoms, 2,541 k-points) on 4 vCPUs (Intel Xeon), summing to 3.5 min.", "r²SCAN single point, 8 runs: from 27 s (12 atoms, 990 k-points) to 1.7 min (60 atoms, 55 k-points, cell with vacuum) on 16 vCPUs (Intel Xeon), summing to 8.6 min.", "Together these used 5.1 vCPU-hours.", "These runs were for 6 cuts of its faces together."]}}